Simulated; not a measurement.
{"formula": "Rb3Ce3PaTe8", "space_group": "R-3m", "property": "band gap", "method": {"name": "HSE06, without phonons or spin–orbit coupling", "program": "dft", "known_error": "We have no test on such magnets, and in our tests on four magnetic dioxides of actinides HSE06 missed the measured gap by 0.3 eV on average."}, "notes": ["The least direct gap is taken within one spin.", "Spin–orbit coupling, which is left out, splits the 5f bands of protactinium, and may change this gap markedly.", "HSE06 with spin–orbit coupling isn't set up here for magnets.", "The remaining notes are on the crystal's structure and ground state.", "Few compounds of Pa have been made, so a missing competing phase is likelier than usual.", "r²SCAN leaves the 4f electron of trivalent Ce at the Fermi level, which can make an insulator a metal. A partly filled 4f shell has several states in r²SCAN, and a calculation can end in one that is up to 0.1 eV per atom above the lowest.", "A partly filled 5f shell has several states in r²SCAN, and a calculation can end in one that is up to 0.1 eV per atom above the lowest, with another gap and another ranking of the magnetic orders.", "Spin–orbit coupling, which is left out, splits the 5f bands of protactinium, and may change the band gap markedly.", "r²SCAN+rVV10 can choose the wrong magnetic order, or give one to a crystal that really has none."], "caution": "The crystal's structure or ground state is in some doubt; see the notes after the results.", "structure": {"cell": {"a": 9.217, "c": 25.575}, "sites": [["Rb", "9d", 0.5, 0, 0.5], ["Ce", "9e", 0.5, 0, 0], ["Pa", "3a", 0, 0, 0], ["Te", "6c", 0, 0, 0.264], ["Te", "18h", 0.1623, 0.8377, 0.0677]], "relaxed_in": "r²SCAN+rVV10", "starting_structure": "a calculated one from the Alexandria database"}, "values": {"band_gap_eV": 2.12, "gap_type": "between opposite spins", "valence_top_at": "Γ", "conduction_bottom_at": "Γ", "least_direct_gap_eV": 2.17, "least_direct_gap_at": "Γ", "band_gap_with_spin_orbit_eV": null}, "ground_state": {"method": "r²SCAN+rVV10", "program": "dft", "energy_above_hull_meV_per_atom": 17, "band_gap_eV": 0.79, "magnetic_order": "ferromagnetic", "kind_of_order_is_decided_in_this_method": false}, "notes_on_the_results": {"notes": ["The valence top is in the minority spin, and the conduction bottom in the other.", "The remaining notes are on the crystal's structure and ground state.", "The ground state's moments on protactinium are the spins alone, without the orbital moments that spin–orbit coupling brings. The real moments on protactinium, and their order, may be quite different, or they may vanish.", "The magnetic order is undecided, since the states that were compared may fill their orbitals differently."]}, "run_times": {"this_property": ["HSE06 single point with band energies (15 atoms, 16 k-points, bands at 3 k-points, spin-polarised): 11 min on 16 vCPUs (Intel Xeon).", "HSE06 single point with band energies (15 atoms, 16 k-points, bands at 3 k-points, spin-polarised): 3.3 min on 32 vCPUs (Intel Xeon).", "PBEsol+U single point, 6 runs (15 atoms, 9 k-points, spin-polarised): 42 s to 7.7 min each on 4 vCPUs (Intel Xeon), summing to 29 min.", "PBEsol+U search for the lowest filling of the orbitals (15 atoms, 9 k-points, spin-polarised, light settings): 20 min on 4 vCPUs (Intel Xeon).", "Together these used 8.0 vCPU-hours."]}}